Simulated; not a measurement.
{"formula": "SrCa4Rh", "space_group": "Immm", "property": "optical response and colour of a metal", "method": {"name": "r²SCAN", "program": "dft", "known_error": "In our tests on 21 metals, its reflectance near 633 nm missed the measured one by 4 percentage points in the median, but by 19 to 28 in copper, TiN and AuAl₂, and in an earlier test by 38 in VN."}, "notes": ["The spectrum is that of independent particles, without local fields or spin–orbit coupling. The free electrons' damping isn't calculated, but taken as 0.1 eV. The transitions between bands are smeared by 0.1 eV, and their lifetimes, which would smooth peaks and dips, are left out.", "A reflectance is a flat surface's at normal incidence, and the colour is that of its mirror reflection in daylight. They and ε are means over polarisations. The film is free-standing and has that mean ε, and the sunlight is AM1.5G. The sphere is far smaller than the wavelength, and a value for a range is a mean over photon energy.", "The lowest plasmon is taken as the first energy at which ε₁ rises through zero with an ε₂ under 2, or under 5 if that zero is sharp. The strongest peak of energy loss can lie far higher. Over 8 eV ε₁ often grazes zero, so the plasmon can be many eV wide, and another zero could have counted. Its energy hasn't been tested against measurement."], "values": {"unscreened_plasma_energy_of_free_electrons_eV": 3.12, "least_unscreened_plasma_energy_over_polarisations_eV": 2.72, "polarisation_of_plasmon_and_onset": "along a", "lowest_plasmon_eV": 8.22, "interband_onset_eV": null, "reflectance_percent": {"450 nm": 46, "550 nm": 53, "633 nm": 62, "650 nm": 64}, "permittivity_at_633_nm": {"ε1": -5.8, "ε2": 5.5}, "interband_ε2": {"0.5 eV": 73, "0.75 eV": 35, "1 eV": 19, "1.25 eV": 12, "1.5 eV": 9.4, "2 eV": 5.3, "3 eV": 3.9, "5 eV": 2.3}, "plasmonic_quality_−ε1/ε2_at_633_nm": 1.0, "colour_CIELAB": {"L*": 79, "a*": 3, "b*": 9, "C*": 10}, "sunlight_absorbed_by_an_opaque_piece_percent": 36, "daylight_through_a_10_nm_film_percent": 57, "width_of_hyperbolic_range_eV": 0.0, "absorption_of_a_small_sphere_in_water_um2_per_um3": {"400 to 700 nm": 52, "700 to 1350 nm": 8.2}, "mean_interband_ε2_from_800_to_2500_nm": 25}, "structure": {"cell": {"a": 6.415, "b": 7.959, "c": 17.934}, "sites": [["Sr", "4i", 0, 0, 0.2054], ["Ca", "4g", 0, 0.2218, 0], ["Ca", "4j", 0.5, 0, 0.3521], ["Ca", "8l", 0, 0.2395, 0.4014], ["Rh", "4f", 0.2724, 0.5, 0]], "relaxed_in": "r²SCAN", "starting_structure": "a calculated one from the Alexandria database"}, "ground_state": {"method": "r²SCAN", "program": "dft", "energy_above_hull_meV_per_atom": 39, "magnetic_order": "none"}, "notes_on_the_results": {"notes": ["The free electrons' plasma energy is 3.12 eV (3.7 along a, 2.8 along b and 2.7 along c). The plasmon is given for light polarised along a, where the crystal conducts best. That polarisation's ε₁ first rises through zero at 4.34 eV, but with an ε₂ of 2.2 that is too damped to count as a plasmon. With such a loss a zero counts only if its width is under a fifth of its energy, and this one's width is 2.15 eV. The lowest zero that is sharp, or has little loss, is the plasmon at 8.22 eV. By axis, the lowest plasmons are: none under 8 eV (a zero at 4.34 eV is too damped) along a, none under 8 eV (a zero at 4.95 eV is too damped) along b and 5.64 eV along c.", "For light polarised along a, the ε₂ of the transitions between bands is already over 1 at 0.3 eV, the lowest energy that is looked at, so no onset is given. A clear window, in which it stays under 1 just above the plasmon, is looked for only where the plasmon lies under 5 eV.", "At 633 nm, depending on the polarisation, it reflects 62% along a, 59% along b and 65% along c, a contrast of 6 points.", "Between 0.5 and 5 eV, a small sphere of it in water absorbs with its most prominent peak at 3.80 eV, where its cross-section for each volume is 90 μm² per μm³ and ε is −2.4 + 3.4i for the polarisation that absorbs most. The sphere's plasmon needs ε₁ near −3.5 and a small ε₂.", "From 5.65 eV to 5.99 eV, ε₁ is negative for one polarisation and positive for another, and that is the widest of several such stretches. But to count as hyperbolic it has to be larger in size than ε₂ in both, and no such range is 0.05 eV wide. Within that stretch it comes nearest at 5.80 eV, where ε is −0.53 + 2.3i along a, −0.87 + 2.7i along b and 0.19 + 2.2i along c."]}, "run_times": {"this_property": ["r²SCAN single point with independent-particle optics (12 atoms, 144 k-points, 249 bands, k·p interpolation between the k-points): 3.4 min on 4 vCPUs (AMD EPYC)."]}}